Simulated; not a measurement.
{"formula": "LaSc2Zn9", "space_group": "R-3m", "property": "electric field gradients and quadrupole couplings", "method": {"name": "r²SCAN", "program": "dft", "known_error": "In our tests on 74 crystals, 83 quadrupole couplings of various elements lay typically 10% from the measured ones, and within 25% four times in five, though small ones can be far off."}, "notes": ["The gradients are for atoms at rest. Vzz is the tensor's principal value of largest size. A coupling is the size of eQVzz/h, for the isotope's tabulated quadrupole moment Q (Stone, IAEA, INDC(NDS)-0833, 2021). A site's number counts its element's sites in the structure's order."], "caution": "Some of these results are doubtful; see the notes after them.", "values": {"sites": {"La": {"Vzz_1e21_V_per_m2": null}, "Sc": {"Vzz_1e21_V_per_m2": 0.16, "asymmetry": 0.0, "Vzz_axis": "along c", "isotope": "45Sc", "quadrupole_coupling_size_MHz": 0.876, "highest_NQR_line_MHz": 0.188}, "Zn1": {"Vzz_1e21_V_per_m2": 1.26, "asymmetry": 0.0, "isotope": "67Zn", "quadrupole_coupling_size_MHz": 3.7, "highest_NQR_line_MHz": 1.11}, "Zn2": {"Vzz_1e21_V_per_m2": -3.13, "asymmetry": 0.0, "isotope": "67Zn", "quadrupole_coupling_size_MHz": 9.23, "highest_NQR_line_MHz": 2.77}, "Zn3": {"Vzz_1e21_V_per_m2": 1.91, "asymmetry": 0.13, "isotope": "67Zn", "quadrupole_coupling_size_MHz": 5.63, "highest_NQR_line_MHz": 1.68}}}, "structure": {"cell": {"a": 5.319, "c": 25.238}, "sites": [["La", "3a", 0, 0, 0], ["Sc", "6c", 0, 0, 0.145], ["Zn", "3b", 0, 0, 0.5], ["Zn", "6c", 0, 0, 0.3353], ["Zn", "18h", 0.1626, 0.8374, 0.2473]], "relaxed_in": "r²SCAN", "starting_structure": "a calculated one from the Alexandria database"}, "ground_state": {"method": "r²SCAN", "program": "dft", "energy_above_hull_meV_per_atom": 10, "magnetic_order": "none"}, "notes_on_the_results": {"notes": ["In 10²¹ V/m², Vzz comes out as +0.69 (asymmetry 0.00) at La. That isn't given as a value, since it changes much with the k-points.", "At Sc, a coarser mesh of k-points changes the gradient by 10%.", "At Zn1, Zn2 and Zn3, a coarser mesh of k-points may change the gradient by up to a quarter, or by 0.04 × 10²¹ V/m² where it is small."]}, "run_times": {"this_property": ["r²SCAN single point with electric field gradients (12 atoms, 864 k-points): 13 s on 16 vCPUs (AMD EPYC).", "r²SCAN single point with electric field gradients (12 atoms, 500 k-points): 23 s on 4 vCPUs (AMD EPYC).", "Together these used 5.0 vCPU-minutes."]}}